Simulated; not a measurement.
{"formula": "Ge7Si9", "space_group": "P1", "property": "orbital make-up of the electronic states", "method": {"name": "r²SCAN, with Löwdin's projections of the states", "program": "our DFT code", "known_error": "In our tests on 61 crystals, our DFT code and VASP agreed within 0.05 eV on a centre and 1 point on a share nine times in ten, but another choice of orbitals often changes a share by 10 to 60% of itself, and typically moves a centre by 0.1 eV, or by 0.3 for an early metal's d and 0.7 for a metal's p."}, "notes": ["Our DFT code projects the states on free atoms' orbitals, made orthogonal by Löwdin's method, and our own script averages over energy, so counts and shares are approximate.", "A shell's centre is the mean energy of the middle 80% of its filled states, over all its element's atoms, and its marks are the means around their 10% and 90% points. Its count includes its share of the bonds, so a formally empty shell has one too.", "Energies are from the valence-band top, and states are counted down to −17 eV. A shell may have gaps between its marks, so its centre is a mean and needn't be a level. Weight in a distant band can pull a mark far out, and the centre too.", "The shares of the highest filled and the lowest empty state are means over any states that are degenerate with them. Those within 0.3 eV can differ, since a flatter band nearby can outweigh that state.", "The rest of the states lies in shells that aren't named, such as most elements' outer s, or in no orbital, as between the atoms."], "values": {"filled_shells": {"Ge 4s": {"electrons_per_atom": 1.3, "centre_eV": -9.33, "lower_mark_eV": -11.9, "upper_mark_eV": -5.1}, "Ge 4p": {"electrons_per_atom": 2.8, "centre_eV": -3.66, "lower_mark_eV": -8.9, "upper_mark_eV": -1.3}, "Si 3p": {"electrons_per_atom": 2.7, "centre_eV": -3.85, "lower_mark_eV": -8.9, "upper_mark_eV": -1.5}}, "shares_within_0.3_eV_of_the_valence_band_top_percent": {"Ge 4p": 49, "Si 3p": 47, "the rest": 3}, "shares_within_0.3_eV_of_the_conduction_band_bottom_percent": {"Si 3p": 37, "Ge 4p": 21, "Ge 4s": 16, "the rest": 25}, "shares_of_the_highest_filled_state_percent": {"Ge 4p": 50, "Si 3p": 47, "the rest": 3}, "shares_of_the_lowest_empty_state_percent": {"Si 3p": 47, "Ge 4s": 18, "Ge 4p": 13, "the rest": 22}}, "structure": {"cell": {"a": 7.828, "b": 7.829, "c": 11.069, "alpha": 89.99, "beta": 90, "gamma": 90}, "sites": [["Ge", "1a", 0, 0, 0], ["Ge", "1a", 0.0006, 0.0043, 0.5034], ["Ge", "1a", 0.0023, 0.7458, 0.6272], ["Ge", "1a", 0.2457, 0.7484, 0.2486], ["Ge", "1a", 0.2487, 0.4961, 0.377], ["Ge", "1a", 0.2521, 0.0038, 0.3738], ["Ge", "1a", 0.4963, 0.2509, 0.6256], ["Ge", "1a", 0.4981, 0.0045, 0.9979], ["Ge", "1a", 0.4991, 0.7458, 0.122], ["Ge", "1a", 0.7452, 0.7487, 0.7531], ["Ge", "1a", 0.7463, 0.0005, 0.3769], ["Ge", "1a", 0.7481, 0.2548, 0.2487], ["Ge", "1a", 0.7524, 0.2514, 0.7525], ["Ge", "1a", 0.7525, 0.7451, 0.2507], ["Si", "1a", 0.0004, 0.4999, 0.9997], ["Si", "1a", 0.002, 0.2535, 0.1246], ["Si", "1a", 0.0018, 0.2542, 0.6276], ["Si", "1a", 0.2462, 0.2519, 0.7518], ["Si", "1a", 0.2485, 0.0005, 0.8713], ["Si", "1a", 0.2491, 0.4995, 0.8754], ["Si", "1a", 0.2499, 0.2517, 0.2468], ["Si", "1a", 0.2525, 0.7482, 0.7522], ["Si", "1a", 0.4959, 0.2542, 0.124], ["Si", "1a", 0.4958, 0.749, 0.6252], ["Si", "1a", 0.4977, 0.4958, 0.9977], ["Si", "1a", 0.4976, 0.9974, 0.5027], ["Si", "1a", 0.5007, 0.5025, 0.5011], ["Si", "1a", 0.749, 0.4989, 0.8796], ["Si", "1a", 0.7496, 0.001, 0.8756], ["Si", "1a", 0.7494, 0.4993, 0.3797], ["Si", "1a", 0.9974, 0.496, 0.5017], ["Si", "1a", 0.9991, 0.7463, 0.1227]], "relaxed_in": "r²SCAN", "starting_structure": "a calculated one from the Open Quantum Materials Database"}, "ground_state": {"method": "r²SCAN", "program": "our DFT code", "energy_above_hull_meV_per_atom": 9, "magnetic_order": "none"}, "notes_on_the_results": {"notes": ["The remaining notes are on the crystal's structure and ground state.", "At its size, the gap in r²SCAN is typically 20 to 40% too narrow, by our tests, and can be under half the real one."]}, "run_times": {"this_property": ["Our DFT code, r²SCAN single point with density of states (32 atoms, 48 k-points, 245-point k-mesh for the density of states): 4.5 min on 16 vCPUs (AMD EPYC)."]}}